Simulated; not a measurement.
{"formula": "ZnFe2O4", "space_group": "Fd-3m", "property": "the optical frequencies, with the atoms that move in each", "method": {"name": "lattice dynamics at Γ, starting from the crystal as relaxed in PBE+D3", "program": "our DFT code", "run_in": "PBE+D3", "as_run": ["Our DFT code calculated the vibrations at Γ by perturbation theory in PBE+D3, for the relaxed crystal, in its magnetic order and averaged over that order's domains."], "in_general": "The harmonic frequencies at the zone centre of the primitive cell are calculated in the ground state's own method and magnetic order, for a metal or an insulator. They leave out the longitudinal shift, anharmonicity and the rest of the zone, so they can't show that a crystal is stable. Against 15 or more crystals' measurements, r²SCAN's and HSE06's highest frequency was typically 2 or 3% off, more if soft. Our DFT code gives the force constants, or VASP the forces on displaced atoms, from which our own scripts take them. The scripts impose the crystal's symmetry and the acoustic sum rule, and find the modes."}, "notes": ["Our DFT code calculated the vibrations at Γ by perturbation theory in PBE+D3, for the relaxed crystal, in its magnetic order and averaged over that order's domains."], "structure": {"origin_choice": 2, "cell": {"a": 8.445}, "sites": [["Zn", "8a", 0.125, 0.125, 0.125], ["Fe", "16d", 0.5, 0.5, 0.5], ["O", "32e", 0.2606, 0.2606, 0.2606]], "relaxed_in": "PBE+D3", "starting_structure": "a measured one from the Crystallography Open Database"}, "values": {"lowest_optical_vibration_at_Γ_in_cm⁻¹": 94, "highest_vibration_at_Γ_without_the_longitudinal_shift_in_cm⁻¹": 603}, "notes_on_the_results": {"notes": ["Optical vibrations at Γ in cm⁻¹, each with the element that has the largest share of its kinetic energy: 94 (×3, 97% Fe), 141 (×3, 45% Fe), 164 (×3, 92% Zn), 180 (×2, 99% Fe), 253 (×3, 100% O), 278 (×3, 53% O), 307 (×3, 64% Fe), 307 (×2, 100% O), 320 (×3, 97% O), 357 (92% Fe), 368 (×3, 93% O), 444 (×2, 99% O), 480 (×3, 86% O), 494 (×3, 99% O), 597 (92% O), 603 (100% O). In a polar crystal these are the transverse frequencies.", "Each element's frequency in cm⁻¹, if one of its atoms moved in every primitive cell, all in step, with the other atoms held, as a root mean square over sites and directions: Zn 189, Fe 226 and O 391. The root mean square of all the frequencies at Γ, with the three acoustic ones as zero, is 328 cm⁻¹."]}, "run_times": {"this_calculation": ["Our DFT code, PBE+D3 DFPT Γ-point phonons with their ground state (28 atoms, 150 k-points, spin-polarised): 2.0 h on 16 vCPUs (AMD EPYC)."]}}